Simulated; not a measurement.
{"molecule": "TiCl2(OtBu)", "what": "How (tert-butoxo)dichlorotitanium ionises, takes up an electron and breaks into ions, in the gas", "formula": "C4H9Cl2OTi", "ligands": {"OtBu": "tert-butoxo"}, "about": "Each species is calculated as one molecule in vacuum, in its lowest form found. Molecules are chosen to fill series, and some have never been made.", "series": ["The ions of MCl2(OtBu), in the gas", "The ions of TiCl2X, in the gas", "The ions of TiClₙ(OtBu), in the gas", "The ions of TiCl₃₋ₙ(OtBu)ₙ, in the gas", "Ions by the loss of Cl from MCl2(OtBu), in the gas", "Ions by the loss of Cl from TiCl2X, in the gas", "Ions by the loss of OtBu from MCl2(OtBu), in the gas", "Ions by the loss of X from TiCl2X, in the gas", "Ions by the loss of OtBu from TiClₙ(OtBu), in the gas"], "method": {"program": "PySCF 2.15.1, with density fitting. Our own code converges most of its orbitals, by direct minimisation, moves the atoms, and does some of its sums in a faster order.", "structures": "Relaxed in ωB97X-D3(BJ) and def2-TZVP (def2-SVP on C and H past 12 atoms), with core potentials beyond Kr, and with diffuse s and p functions for an anion. Differences of its forces gave the harmonic vibrations. Hirshfeld's charges and spins rest on spherical, spin-restricted Hartree–Fock atoms in their ground configurations, with fractional fillings.", "search": "A neutral's shapes, conformers and spins were searched with the learned potential OrbMol-v2, and then with DFT. Each ion was relaxed in its likely spins, first in def2-SVP, from the neutral's structure, from forms that the potential proposed and, with up to 8 atoms, from stretched and bent ones. It's the lowest form that any start reached, even if its bonds changed. Other isomers weren't searched for, and may lie lower.", "energies": "Differences of single points on those structures, with all electrons and scalar relativity (X2C), in x2c-TZVPPall with diffuse s, p and d functions (on H, x2c-TZVPall with a diffuse s). Each electronic state is the lowest found in ωB97X-D3(BJ), and the other methods start from it. Open shells are unrestricted, and so is a singlet where that was found to lower it. The main method is ωB97M-V, whose VV10 term is added after convergence, and B2GP-PLYP is a double hybrid. Each species has the spin that is lowest in ωB97M-V, unless all three other functionals put another lower. PBE0, and r²SCAN more so, tend to spread a hole or an extra electron too widely, which makes such ions too stable. An anion counts only if it holds its electron, in ωB97M-V and at its own structure, since the energy of one that doesn't depends on the basis.", "shared_terms": "Every method's value includes the same spin–orbit shift, from two-component X2C with Boettger's screening, in a split-valence basis, with 30% exact and 70% non-collinear Slater exchange, whose spin part is scaled where a transition metal's spin would otherwise change. In tests that scaling itself lowered a state by up to 0.14 eV (2% of an ionisation energy), and which states had it isn't recorded. The shift can also miss much of a degenerate level's lowering, which matters most in small radicals of heavy metals. Adiabatic values and thresholds are for 0 K, with the same unscaled zero-point energies. Vertical ones have none. An affinity is positive where the anion lies below the neutral.", "neutrals_whose_search_was_refined_in_PBE0-D3(BJ)_in_dft": ["TiCl2(OtBu)", "TiCl2", "OtBu"]}, "checks_against_measurements": ["On 24 measured vertical ionisation energies of transition metals' compounds (d⁰ and d¹⁰ halides and oxides, metallocenes and two carbonyls), ωB97M-V is off by a mean of 0.22 eV (2.3%), which passes the limit of 5% that was set beforehand, as do its trends. It had no case like this one, so this counts as unchecked.", "On 23 measured adiabatic ionisation energies of transition metals' compounds (small oxides, carbonyls, Cp compounds and three monofluorides), ωB97M-V is off by a mean of 0.22 eV (2.9%), which passes the limit of 5% that was set beforehand, as do its trends. It had no case like this one, so this counts as unchecked.", "On 36 measured adiabatic electron affinities of transition metals' compounds (mostly oxides and carbonyls, with only two halides), ωB97M-V is off by a mean of 0.20 eV (9.8%), which passes the limit of 12% that was set beforehand, as do its trends. It had no case like this one, so this counts as unchecked.", "On 14 measured vertical detachment energies (two thirds of them of metal halides' closed-shell anions), ωB97M-V is off by a mean of 0.13 eV (2.7%), but that is too few to judge. It gave no value for 1 more. Its mean signed error is -2.0%, and its largest is 0.22 eV. Its differences between related molecules are 17% off, and 5 of the 5 that are clearly not zero have the right sign. The other methods' mean errors are PBE0-D3(BJ) 11.1% on 14, r²SCAN-D4 15.0% on 14, B2GP-PLYP-D3(BJ) 5.4% on 14, CCSD(T) 1.2% on 14.", "On 16 measured thresholds of dissociative ionisation (of halomethanes, three hydrides and three carbonyls), ωB97M-V is off by a mean of 0.25 eV (2.1%), which passes the limit of 3% that was set beforehand, as do its trends. It had no case like this one, so this counts as unchecked.", "Vertical affinities and the other thresholds have no check of their own."], "check_of_the_search": "120 of these molecules, of up to 25 atoms, were drawn at random and calculated again from other starts, with twice the search. Of 63 main-group ones, 59 kept their ionisation energies and adiabatic affinity within 0.05 eV (about 0.5% of an ionisation energy), and in 1 a value changed by over 0.2 eV or only one search found the ion. Of 57 with a transition metal, 54 kept their ionisation energies and adiabatic affinity within 0.05 eV (about 0.5% of an ionisation energy), and in none a value changed by over 0.2 eV or only one search found the ion.", "check_in_a_second_code": "Psi4 1.11 repeated ωB97M-V's single points for 56 small molecules drawn at random, from its own first guess and with no search for the electronic state. Of 99 adiabatic ionisation energies and affinities, 88 agree within 0.02 eV (about 0.2% of an ionisation energy, or 1% of an affinity), and 9 differ by over 0.1 eV. In 8 of those Psi4's total energies are the higher, as they would be if it stopped in a higher state. The median difference is 0.3 meV. ", "doubts": ["Some of these results are doubtful; see the notes after them."], "ionisation": {"vertical_ionisation_energy": {"eV": {"ωB97M-V": 8.4, "PBE0-D3(BJ)": 8.18, "r²SCAN-D4": 7.83, "B2GP-PLYP-D3(BJ)": 7.91}, "agreement": "They agree on its sign, and span 0.57 eV (7% of ωB97M-V's).", "of_which_eV": {"spin–orbit": 0.0}}, "adiabatic_ionisation_energy": {"eV": {"ωB97M-V": 8.06, "PBE0-D3(BJ)": 7.86, "r²SCAN-D4": 7.56, "B2GP-PLYP-D3(BJ)": 7.64}, "agreement": "They agree on its sign, and span 0.50 eV (6% of ωB97M-V's).", "of_which_eV": {"zero-point": 0.02, "spin–orbit": 0.0}}, "the_ion's_relaxation_from_the_neutral's_structure_in_ωB97M-V_eV": -0.36, "the_orbital_that_is_emptied_in_ωB97M-V": {"percent_on": {"Ti 3d": 79, "Ti 4s": 12, "beyond the free atoms' filled and partly filled shells": 6}, "rms_radius_Å": 1.2, "without_that_electron_it_is_a": "singlet"}}, "attachment": {"vertical_electron_affinity": {"eV": {"ωB97M-V": 0.9, "PBE0-D3(BJ)": 0.77, "r²SCAN-D4": 0.75, "B2GP-PLYP-D3(BJ)": 0.67}, "agreement": "They agree on its sign, and span 0.23 eV (26% of ωB97M-V's).", "of_which_eV": {"spin–orbit": 0.0}}, "adiabatic_electron_affinity": {"eV": {"ωB97M-V": 1.38, "PBE0-D3(BJ)": 1.27, "r²SCAN-D4": 1.12, "B2GP-PLYP-D3(BJ)": 1.19}, "agreement": "They agree on its sign, and span 0.26 eV (19% of ωB97M-V's).", "of_which_eV": {"zero-point": 0.05, "spin–orbit": 0.0}}, "anion's_vertical_detachment_energy": {"eV": {"ωB97M-V": 1.82, "PBE0-D3(BJ)": 1.75, "r²SCAN-D4": 1.58, "B2GP-PLYP-D3(BJ)": 1.66}, "agreement": "They agree on its sign, and span 0.24 eV (13% of ωB97M-V's).", "of_which_eV": {"spin–orbit": 0.0}}, "the_ion's_relaxation_from_the_neutral's_structure_in_ωB97M-V_eV": -0.43, "the_extra_electron's_orbital_in_the_relaxed_anion_in_ωB97M-V": {"percent_on": {"Ti 3d": 85, "Cl 3p": 9, "beyond the free atoms' filled and partly filled shells": 6}, "rms_radius_Å": 1.2, "without_that_electron_it_is_a": "doublet"}}, "breaking": {"a_threshold_is": "The least energy that an electron has to bring, for two parts at rest in their lowest forms. An ion can appear later than that, since no barrier or rate of breaking is calculated, and attachment happens only at the molecule's resonances, which aren't calculated either. A negative threshold means that the step gives out energy. To break a bond into neutrals or an ion pair, an electron usually has to excite the molecule first, which can take several eV more than the energy given. Only the breaks that are listed were calculated, and another, such as one within a ligand or the loss of H2 or HX, may need less.", "breaks": [{"parts": [{"species": "TiCl(OtBu)", "name": "(tert-butoxo)chlorotitanium", "spins": {"TiCl(OtBu)": "triplet", "TiCl(OtBu)⁺": "doublet", "TiCl(OtBu)⁻": "doublet"}, "in_ωB97M-V_eV": {"adiabatic ionisation energy": 6.93, "adiabatic electron affinity": 0.99}}, {"species": "Cl", "name": "chlorine atom", "spins": {"Cl": "doublet", "Cl⁺": "triplet", "Cl⁻": "singlet"}, "in_ωB97M-V_eV": {"adiabatic ionisation energy": 12.99, "adiabatic electron affinity": 3.59}}], "thresholds": [{"bond dissociation energy at 0 K": "TiCl2(OtBu) → TiCl(OtBu) + Cl", "eV": {"ωB97M-V": 4.72, "PBE0-D3(BJ)": 4.74, "r²SCAN-D4": 4.91, "B2GP-PLYP-D3(BJ)": 4.77}, "agreement": "They agree on its sign, and span 0.19 eV (4% of ωB97M-V's).", "of_which_eV": {"zero-point": -0.05, "spin–orbit": -0.04}}, {"dissociative ionisation": "e⁻ + TiCl2(OtBu) → TiCl(OtBu)⁺ + Cl + 2 e⁻", "eV": {"ωB97M-V": 11.65, "PBE0-D3(BJ)": 11.63, "r²SCAN-D4": 11.72, "B2GP-PLYP-D3(BJ)": 11.64}, "agreement": "They agree on its sign, and span 0.09 eV (1% of ωB97M-V's).", "of_which_eV": {"zero-point": -0.03, "spin–orbit": -0.04}, "dissociation_energy_of_TiCl2(OtBu)⁺_into_these_in_ωB97M-V_eV": 3.59}, {"dissociative ionisation": "e⁻ + TiCl2(OtBu) → TiCl(OtBu) + Cl⁺ + 2 e⁻", "eV": {"ωB97M-V": 17.7, "PBE0-D3(BJ)": 17.71, "r²SCAN-D4": 17.94, "B2GP-PLYP-D3(BJ)": 17.66}, "agreement": "They agree on its sign, and span 0.28 eV (2% of ωB97M-V's).", "of_which_eV": {"zero-point": -0.05, "spin–orbit": -0.01}, "dissociation_energy_of_TiCl2(OtBu)⁺_into_these_in_ωB97M-V_eV": 9.65}, {"dissociative attachment": "e⁻ + TiCl2(OtBu) → TiCl(OtBu)⁻ + Cl", "eV": {"ωB97M-V": 3.73, "PBE0-D3(BJ)": 4.03, "r²SCAN-D4": 4.19, "B2GP-PLYP-D3(BJ)": 3.99}, "agreement": "They agree on its sign, and span 0.46 eV (12% of ωB97M-V's).", "of_which_eV": {"zero-point": -0.07, "spin–orbit": -0.04}, "dissociation_energy_of_TiCl2(OtBu)⁻_into_these_in_ωB97M-V_eV": 5.11}, {"dissociative attachment": "e⁻ + TiCl2(OtBu) → TiCl(OtBu) + Cl⁻", "eV": {"ωB97M-V": 1.13, "PBE0-D3(BJ)": 1.22, "r²SCAN-D4": 1.34, "B2GP-PLYP-D3(BJ)": 1.26}, "agreement": "They agree on its sign, and span 0.21 eV (19% of ωB97M-V's).", "of_which_eV": {"zero-point": -0.05, "spin–orbit": 0.0}, "dissociation_energy_of_TiCl2(OtBu)⁻_into_these_in_ωB97M-V_eV": 2.51}, {"ion pair": "e⁻ + TiCl2(OtBu) → TiCl(OtBu)⁺ + Cl⁻ + e⁻", "eV": {"ωB97M-V": 8.06, "PBE0-D3(BJ)": 8.11, "r²SCAN-D4": 8.14, "B2GP-PLYP-D3(BJ)": 8.13}, "agreement": "They agree on its sign, and span 0.08 eV (1% of ωB97M-V's).", "of_which_eV": {"zero-point": -0.03, "spin–orbit": 0.0}}]}, {"parts": [{"species": "TiCl2", "name": "titanium dichloride", "spins": {"TiCl2": "triplet"}, "notes": ["Its ions weren't calculated here."]}, {"species": "OtBu", "name": "tert-butoxyl radical", "spins": {"OtBu": "doublet", "OtBu⁺": "singlet", "OtBu⁻": "singlet"}, "in_ωB97M-V_eV": {"adiabatic ionisation energy, to OtBu⁺ (rearranged)": 5.83, "adiabatic electron affinity": 1.78}, "notes": ["OtBu⁺ has 1 stretched or broken C–C bond (2.40 Å) and 1 new C–O contact at a bonding distance (1.47 Å).", "In the search's def2-SVP, the lowest form with the neutral's bonds is a triplet 3.6 eV higher, which may not be a minimum."]}], "thresholds": [{"bond dissociation energy at 0 K": "TiCl2(OtBu) → TiCl2 + OtBu", "eV": {"ωB97M-V": 4.58, "PBE0-D3(BJ)": 4.57, "r²SCAN-D4": 4.74, "B2GP-PLYP-D3(BJ)": 4.82}, "agreement": "They agree on its sign, and span 0.25 eV (5% of ωB97M-V's).", "of_which_eV": {"zero-point": -0.1, "spin–orbit": 0.0}}, {"dissociative ionisation": "e⁻ + TiCl2(OtBu) → TiCl2 + OtBu⁺ (rearranged) + 2 e⁻", "eV": {"ωB97M-V": 10.41, "PBE0-D3(BJ)": 10.48, "r²SCAN-D4": 10.66, "B2GP-PLYP-D3(BJ)": 10.63}, "agreement": "They agree on its sign, and span 0.25 eV (2% of ωB97M-V's).", "of_which_eV": {"zero-point": -0.06, "spin–orbit": 0.0}, "dissociation_energy_of_TiCl2(OtBu)⁺_into_these_in_ωB97M-V_eV": 2.35}, {"dissociative attachment": "e⁻ + TiCl2(OtBu) → TiCl2 + OtBu⁻", "eV": {"ωB97M-V": 2.81, "PBE0-D3(BJ)": 2.91, "r²SCAN-D4": 3.03, "B2GP-PLYP-D3(BJ)": 2.99}, "agreement": "They agree on its sign, and span 0.22 eV (8% of ωB97M-V's).", "of_which_eV": {"zero-point": -0.16, "spin–orbit": 0.0}, "dissociation_energy_of_TiCl2(OtBu)⁻_into_these_in_ωB97M-V_eV": 4.18}]}], "notes": ["Some or all of the channels that give an ion of TiCl2 are missing here, and they may need much less than those given."]}, "structures": [{"species": "TiCl2(OtBu)", "spin": "doublet", "⟨S²⟩_in_ωB97M-V": 0.75, "in_ωB97X-D3(BJ)": {"parts": [{"part": "Ti", "count": 1, "Hirshfeld_charge_e": 0.51, "Hirshfeld_spin": 0.99}, {"part": "Cl", "count": 2, "distances_Å": {"Ti–Cl": 2.227}, "Hirshfeld_charge_e": -0.22, "Hirshfeld_spin": 0.01}, {"part": "OtBu", "count": 1, "distances_Å": {"Ti–O": 1.742}, "Hirshfeld_charge_e": -0.06, "Hirshfeld_spin": 0.0}], "angles_degrees": {"Cl–Ti–Cl": [123], "Cl–Ti–O": [118]}, "zero_point_energy_eV": 3.509, "atoms_Å": "Ti 0.000 0.000 0.000; Cl -0.756 -1.686 1.243; Cl -1.213 1.811 -0.457; C 3.902 0.209 -0.028; C 2.948 -0.167 -1.161; C 3.036 0.827 -2.318; C 3.180 -1.601 -1.633; O 1.618 -0.099 -0.637; H 3.790 -0.490 0.815; H 4.946 0.171 -0.375; H 3.690 1.228 0.330; H 2.814 1.846 -1.966; H 2.311 0.565 -3.104; H 4.045 0.819 -2.757; H 4.196 -1.712 -2.042; H 2.457 -1.868 -2.419; H 3.061 -2.304 -0.794"}}, {"species": "TiCl2(OtBu)⁺", "spin": "singlet", "spins_relaxed": ["singlet", "triplet"], "starts_relaxed": {"by the learned potential": 30, "by DFT": 4}, "in_ωB97X-D3(BJ)": {"parts": [{"part": "Ti", "count": 1, "Hirshfeld_charge_e": 0.83}, {"part": "Cl", "count": 2, "distances_Å": {"Ti–Cl": 2.132}, "Hirshfeld_charge_e": -0.02}, {"part": "OtBu", "count": 1, "distances_Å": {"Ti–O": 1.664}, "Hirshfeld_charge_e": 0.21}], "angles_degrees": {"Cl–Ti–Cl": [115], "Cl–Ti–O": [111]}, "zero_point_energy_eV": 3.525, "atoms_Å": "Ti 0.000 0.000 0.000; Cl -2.126 -0.163 -0.005; Cl 0.795 1.307 1.485; C 1.610 2.362 -2.421; C 0.891 1.083 -2.814; C -0.457 1.322 -3.474; C 1.771 0.106 -3.577; O 0.577 0.388 -1.512; H 2.537 2.145 -1.871; H 1.876 2.913 -3.336; H 0.965 3.010 -1.809; H -0.981 0.373 -3.664; H -0.293 1.821 -4.441; H -1.093 1.974 -2.857; H 1.241 -0.837 -3.776; H 2.702 -0.102 -3.030; H 2.038 0.558 -4.544"}}, {"species": "TiCl2(OtBu)⁻", "spin": "triplet", "⟨S²⟩_in_ωB97M-V": 2.0, "spins_relaxed": ["singlet", "triplet"], "electronic_energies_of_other_low_spins_over_this_one_eV": {"singlet": {"ωB97M-V": 0.2, "PBE0-D3(BJ)": 0.24, "r²SCAN-D4": 0.17, "B2GP-PLYP-D3(BJ)": 0.26, "note": "This is a mixture of spins (⟨S²⟩ is 0.74 in ωB97M-V), so the pure singlet's gap may differ much."}}, "starts_relaxed": {"by the learned potential": 52, "by DFT": 5}, "in_ωB97X-D3(BJ)": {"parts": [{"part": "Ti", "count": 1, "Hirshfeld_charge_e": 0.18, "Hirshfeld_spin": 1.87}, {"part": "Cl", "count": 2, "distances_Å": {"Ti–Cl": 2.374}, "Hirshfeld_charge_e": -0.42, "Hirshfeld_spin": 0.05}, {"part": "OtBu", "count": 1, "distances_Å": {"Ti–O": 1.854}, "Hirshfeld_charge_e": -0.34, "Hirshfeld_spin": 0.03}], "angles_degrees": {"Cl–Ti–Cl": [113], "Cl–Ti–O": [123]}, "zero_point_energy_eV": 3.464, "atoms_Å": "Ti 0.000 0.000 0.000; Cl -1.122 -1.747 1.151; Cl -1.327 1.946 -0.283; C 4.031 0.225 -0.081; C 3.021 -0.179 -1.167; C 3.098 0.804 -2.346; C 3.316 -1.607 -1.652; O 1.739 -0.140 -0.629; H 3.954 -0.467 0.773; H 5.068 0.209 -0.459; H 3.801 1.240 0.281; H 2.856 1.821 -1.998; H 2.358 0.524 -3.112; H 4.102 0.814 -2.807; H 4.327 -1.691 -2.087; H 2.576 -1.900 -2.414; H 3.231 -2.311 -0.809"}}], "notes_on_the_results": {"doubts": ["In the reference determinant of B2GP-PLYP-D3(BJ), TiCl(OtBu)⁻ is a mixture of spins (⟨S²⟩ is 0.96, against 0.75 for a pure doublet), which makes B2GP-PLYP-D3(BJ) less sure.", "In ωB97M-V, TiCl2(OtBu)⁻ at the neutral's structure is a mixture of spins (⟨S²⟩ is 0.41, against 0.00 for a pure singlet), and no energy is corrected for that."]}, "run_times": ["ωB97X-D3(BJ) relaxations of a neutral species, with its vibrations, and its single points in four functionals and with spin–orbit coupling, and its ions at that structure, its Hartree–Fock orbitals and its dipole in small fields, in PySCF, 2 runs (16 to 17 atoms): 1,761 to 2,352 s each on 8 vCPUs (AMD EPYC).", "search over the ions' shapes, conformers and spins, with the learned potential OrbMol-v2, 3 runs (14 to 17 atoms): 67 to 132 s each on 4 vCPUs (AMD EPYC).", "ωB97X-D3(BJ) relaxations of a cation, with its vibrations, and its single points in four functionals and with spin–orbit coupling, in PySCF, 2 runs (16 to 17 atoms): 973 to 1,182 s each on 8 vCPUs (AMD EPYC).", "ωB97X-D3(BJ) relaxations of an anion, with its vibrations, and its single points in four functionals and with spin–orbit coupling, in PySCF, 2 runs (16 to 17 atoms): 2,269 to 2,979 s each on 8 vCPUs (AMD EPYC).", "search over shapes, conformers and spins, with the learned potential OrbMol-v2 (16 atoms): 46 s on 4 vCPUs (AMD EPYC).", "ωB97X-D3(BJ) relaxations of a neutral species, with its vibrations, and its single points in four functionals and with spin–orbit coupling, and its ions at that structure, its Hartree–Fock orbitals and its dipole in small fields, in PySCF, 2 runs (1 to 14 atoms): 20 to 989 s each on 4 vCPUs (AMD EPYC).", "ωB97X-D3(BJ) relaxations of a cation, with its vibrations, and its single points in four functionals and with spin–orbit coupling, in PySCF, 2 runs (1 to 14 atoms): 14 to 421 s each on 4 vCPUs (AMD EPYC).", "ωB97X-D3(BJ) relaxations of an anion, with its vibrations, and its single points in four functionals and with spin–orbit coupling, in PySCF, 2 runs (1 to 14 atoms): 13 to 438 s each on 4 vCPUs (AMD EPYC).", "ωB97X-D3(BJ) relaxations of a neutral species, with its vibrations, and its single points in four functionals and with spin–orbit coupling, in PySCF (3 atoms): 227 s on 4 vCPUs (AMD EPYC).", "a repeat of two charges' ωB97M-V single points, for the orbital between them, in PySCF (17 atoms): 309 s on 8 vCPUs (AMD EPYC)."]}